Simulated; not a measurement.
{"formula": "YMgCrS4", "space_group": "Imma", "property": "Bader charges", "method": {"name": "r²SCAN, with Bader's analysis of the density", "program": "our DFT code", "known_error": "In our tests on over 100 crystals, our DFT code's and VASP's mean charges of an element differed by 0.01 e in the median, and by about 0.3 e at most, in perchlorates, where our DFT code's match a calculation with all the electrons."}, "notes": ["Sites are numbered by element in the order of the structure's list, and are given only where an element's atoms differ by 0.05 e or more.", "A Bader charge is not an oxidation state: in a salt it's usually smaller, and in an alloy it also counts how the atoms share the space.", "Our own script averages the atoms' charges, and gives any maximum of the density on a bond between two like atoms of a non-metal or metalloid to those atoms.", "The remaining notes are on the crystal's structure and ground state.", "r²SCAN can choose the wrong magnetic order, or give one to a crystal that really has none."], "caution": "The crystal's structure or ground state is in some doubt; see the notes after the results.", "values": {"mean_charges_e": {"Y": 2.03, "Mg": 1.69, "Cr": 1.45, "S": -1.29}, "charges_of_unlike_sites_e": {"S1": -1.25, "S2": -1.34}, "mean_basin_volumes_Å3": {"Y": 13.9, "Mg": 6.7, "Cr": 10.3, "S": 30.3}}, "structure": {"cell": {"a": 7.458, "b": 7.632, "c": 10.681}, "sites": [["Y", "4a", 0, 0, 0], ["Mg", "4e", 0, 0.25, 0.623], ["Cr", "4c", 0.25, 0.25, 0.25], ["S", "8h", 0, 0.0321, 0.2538], ["S", "8i", 0.2499, 0.25, 0.0209]], "relaxed_in": "r²SCAN", "starting_structure": "a calculated one from the Materials Project"}, "ground_state": {"method": "r²SCAN", "program": "our DFT code", "energy_above_hull_meV_per_atom": 74, "magnetic_order": "antiferromagnetic"}, "notes_on_the_results": {"notes": ["The remaining notes are on the crystal's structure and ground state.", "Without a U, the gap in r²SCAN of a compound with moments on an open d shell can be several times too narrow."]}, "run_times": {"this_property": ["Our DFT code, r²SCAN single point with Bader charges (28 atoms, 64 k-points, spin-polarised): 35 s on 16 vCPUs (AMD EPYC)."]}}